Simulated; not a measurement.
{"formula": "CsLiAg2Br4", "space_group": "I222", "property": "band gap", "method": {"name": "HSE06, without phonons or spin–orbit coupling, but for the values that name the coupling", "program": "dft", "known_error": "In our tests on 80 compounds of Cu or Ag, HSE06 missed the measured gap by 0.35 eV on average, and was usually too narrow."}, "notes": ["HSE06's band edges were sought on its k-mesh, at points where the ground state's bands lie at or near their edges, and where its own levels pointed to a narrower gap. So a place that symmetry doesn't fix is usually taken from those bands, and is only rough.", "Coordinates of k are in the reciprocal axes of the conventional cell."], "values": {"band_gap_eV": 2.93, "gap_type": "indirect", "valence_top_at": "zone-boundary point k = (0, 0, 1)", "conduction_bottom_at": "Γ", "least_direct_gap_eV": 4.0, "least_direct_gap_at": "near k = (0, 0, 0.44)", "band_gap_with_spin_orbit_eV": 2.92}, "structure": {"cell": {"a": 7.075, "b": 7.889, "c": 8.756}, "sites": [["Cs", "2a", 0, 0, 0], ["Li", "2c", 0, 0, 0.5], ["Ag", "4j", 0, 0.5, 0.1676], ["Br", "8k", 0.2068, 0.1861, 0.3372]], "relaxed_in": "r²SCAN+rVV10", "starting_structure": "a calculated one from the Alexandria database"}, "ground_state": {"method": "r²SCAN+rVV10", "program": "dft", "energy_above_hull_meV_per_atom": 38, "band_gap_eV": 2.14, "magnetic_order": "none"}, "notes_on_the_results": {"notes": ["The gap with spin–orbit coupling is HSE06's, less the 0.01 eV that the coupling takes from the gap in r²SCAN on this structure."]}, "run_times": {"this_property": ["HSE06 single point with band energies (8 atoms, 45 k-points, bands at 2 k-points): 8 s on 16 vCPUs (AMD EPYC).", "r²SCAN single point, 2 runs (8 atoms): 10 s (45 k-points) and 13 s (192 k-points) on 4 vCPUs (Intel Xeon).", "r²SCAN single point with band energies, 3 runs (8 atoms, 45 k-points): from 13 s (bands at 16 k-points) to 19 s (bands at 51 k-points) on 4 vCPUs (Intel Xeon), summing to 45 s.", "r²SCAN+SOC single point with band energies (8 atoms, 45 k-points, with a search for the band edges over many further k-points): 30 s on 16 vCPUs (Intel Xeon).", "Together these used 15 vCPU-minutes.", "Of these, the runs added for a study of the band edges with spin–orbit coupling (methods run: r²SCAN, r²SCAN+SOC) used 13 vCPU-minutes.", "A calculation may also rest on runs that weren't added for it."]}}